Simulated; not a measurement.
{"formula": "SrFePdP", "space_group": "P4/nmm", "property": "electric field gradients and quadrupole couplings", "method": {"name": "r²SCAN", "program": "dft", "known_error": "In our tests on 74 crystals, none a known magnet or with a U, 83 quadrupole couplings lay typically 10% from the measured ones, but small ones can be far off, and in four salts with nearly degenerate d orbitals Fe's Mössbauer splittings were mostly 1.6 to 3 times too large."}, "notes": ["The gradients are for atoms at rest. Vzz is the tensor's principal value of largest size. A coupling is the size of eQVzz/h, for the isotope's tabulated quadrupole moment Q (Stone, IAEA, INDC(NDS)-0833, 2021).", "The gradients are those of the magnetic state, whose order, uneven filling of the orbitals or slight distortion can give a site a gradient or an asymmetry that the structure's symmetry forbids. Where it makes a site's atoms differ, the largest is given. An NQR line leaves out the hyperfine field of that order, which would split it.", "The remaining notes are on the crystal's structure and ground state.", "r²SCAN puts the magnetic metals Cr, Fe and Co too low in energy beside many of their compounds, so one that has been made can seem unstable, most of all where that element is among its competing phases.", "In square sheets of Fe in tetrahedra, r²SCAN gives moments that are too large, and often a gap. Real crystals with such sheets are mostly metals, with smaller moments or, as in FeSe and LiFeAs, no magnetic order.", "r²SCAN can give a metal moments that are too large, or that the real one lacks, and can choose the wrong order."], "caution": "Some of these results are doubtful; see the notes after them.", "structure": {"origin_choice": 2, "cell": {"a": 3.83, "c": 10.766}, "sites": [["Sr", "2c", 0.25, 0.25, 0.2719], ["Fe", "2a", 0.75, 0.25, 0], ["Pd", "2b", 0.75, 0.25, 0.5], ["P", "2c", 0.25, 0.25, 0.881]], "relaxed_in": "r²SCAN", "starting_structure": "a calculated one from the Alexandria database"}, "values": {"sites": {"Sr": {"Vzz_1e21_V_per_m2": -6.45, "asymmetry": 0.01, "Vzz_axis": "along c", "isotope": "87Sr", "quadrupole_coupling_size_MHz": 47.5, "highest_NQR_line_MHz": 7.92}, "Fe": {"Vzz_1e21_V_per_m2": 1.47, "asymmetry": 0.73}, "Pd": {"Vzz_1e21_V_per_m2": null}, "P": {"Vzz_1e21_V_per_m2": 0.63, "asymmetry": 0.13}}}, "ground_state": {"method": "r²SCAN", "program": "dft", "energy_above_hull_meV_per_atom": 187, "magnetic_order": "antiferromagnetic"}, "notes_on_the_results": {"notes": ["In 10²¹ V/m², Vzz comes out as +9.85 (asymmetry 0.01) at Pd. That isn't given as a value, since it's what is left of large parts that cancel, on which our codes have disagreed.", "At Fe and P, a coarser mesh of k-points may change the gradient by up to a quarter, or by 0.04 × 10²¹ V/m² where it is small.", "The remaining notes are on the crystal's structure and ground state.", "In its magnetic order, a distortion strains the crystal by up to 0.9%, which is averaged out in the structure that is given."]}, "run_times": {"this_property": ["r²SCAN single point with electric field gradients, 2 runs (16 atoms, spin-polarised): 43 s (576 k-points) and 59 s (320 k-points) on 16 vCPUs."]}}